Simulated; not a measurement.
{"formula": "GaSe2", "space_group": "P-1", "property": "lattice thermal conductivity", "of": {"temperature_K": 300}, "method": {"name": "the phonons' Boltzmann equation with three-phonon, four-phonon and isotope scattering, and wave-like tunnelling between branches, on forces from r²SCAN+rVV10", "program": "The DFT code, phono3py 4.13 and FourPhonon 1.3, with our own scripts for the force constants", "known_error": "In our test of r²SCAN+rVV10 near 300 K on 14 crystals of layers or chains, and none of molecules, it was typically a factor of 1.4 from the measured value, and mostly too high."}, "notes": ["The conductivity is a mean over directions, for the perfect lattice as it is at 0 K, whether or not that survives to this temperature.", "The force constants were fitted to the forces in 244 randomly displaced supercells, with Born charges found by perturbation theory with r²SCAN.", "Across weak bonds the value is the least sure: in three layered crystals, other random supercells moved it by 11 to 24%, and the ratio of the best direction to the worst by up to 37%.", "The strongest bonds set the cubic forces' share, which says little of a loosely held atom.", "The carriers' medians are weighted by the heat that each mode carries, and that of the free path needn't be the product of the other two. These medians follow whichever modes still carry the heat, so more scattering can raise them.", "The carriers' speed along a direction is only its part that way, and the figures that name no direction are of the mean.", "Branches are counted from the lowest at each wavevector.", "The phonons' mesh has 1,989 wavevectors, and a listed mode's share of the heat is that of all its equivalent wavevectors together. The modes nearest Γ also stand for the longer waves that the mesh misses, so their shares, and those of the lowest frequencies, depend on the mesh.", "Tunnelling between branches is in the conductivity, and is left out of the shares of the heat and of the medians.", "The grains' walls are taken to scatter every phonon. The values by axis within one grain have the bulk crystal's tunnelling.", "An element's sites are numbered in the order in which the structure lists them.", "Wavevectors q are in the reciprocal axes of the conventional cell."], "caution": "The crystal's structure or ground state is in some doubt; see the notes after the results.", "structure": {"cell": {"a": 3.851, "b": 5.271, "c": 7.83, "alpha": 100.43, "beta": 96.9, "gamma": 96.34}, "sites": [["Ga", "2i", 0.2134, 0.5027, 0.3329], ["Se", "2i", 0.1622, 0.6969, 0.0879], ["Se", "2i", 0.3184, 0.779, 0.6308]], "relaxed_in": "r²SCAN+rVV10", "starting_structure": "a calculated one from the Alexandria database"}, "values": {"conductivity_W_per_m_K": 4.0, "conductivity_by_axis_W_per_m_K": {"a": 6.9, "b": 1.0, "c": 4.3}, "principal_conductivities_W_per_m_K": [0.86, 4.2, 7.0], "isotopically_pure_conductivity_W_per_m_K": 4.1, "conductivity_in_100_nm_grains_W_per_m_K": 3.0, "conductivity_by_axis_within_one_100_nm_grain_W_per_m_K": {"a": 5.3, "b": 0.68, "c": 3.0}, "frequency_below_which_heat_is_carried_in_100_nm_grains_cm-1": {"50%": 52, "90%": 113}, "percent_of_heat_by_the_lowest_three_branches_in_100_nm_grains": 60, "lattice_thermal_diffusivity_mm2_per_s": 2.6, "isochoric_heat_capacity_MJ_per_m3_K": 1.53, "heat_carriers": {"median_free_path_nm": 23, "median_speed_km_per_s": 1.7, "median_lifetime_ps": 12, "percent_of_heat_capacity_that_carries_half_the_heat": 3.5}, "heat_carriers_along_the_best_direction": {"median_speed_km_per_s": 1.5, "median_lifetime_ps": 10, "percent_of_heat_capacity_that_carries_half_the_heat": 3.5}, "heat_carriers_along_the_worst_direction": {"median_speed_km_per_s": 0.87, "median_lifetime_ps": 24, "percent_of_heat_capacity_that_carries_half_the_heat": 0.44}, "frequency_below_which_heat_is_carried_cm-1": {"50%": 43, "90%": 102}, "percent_of_heat_by_frequency_cm-1": {"0 to 20": 14, "20 to 40": 31, "40 to 60": 24, "60 to 80": 15, "80 to 100": 4, "100 to 120": 5, "120 to 140": 2, "over 140": 4}, "percent_of_heat_by_branch": {"1": 20, "2": 24, "3": 23, "4": 11, "5": 8, "6": 1, "7 to 18": 13}, "modes_that_carry_the_most_heat": [{"branch": 3, "at": "q = (0, 0, 1/9)", "equivalent_wavevectors": 2, "frequency_cm-1": 20, "speed_km_per_s": 4.0, "lifetime_ps": 87, "percent_of_heat": 1.8}, {"branch": 2, "at": "q = (1/17, 0, −1/9)", "equivalent_wavevectors": 2, "frequency_cm-1": 16, "speed_km_per_s": 3.4, "lifetime_ps": 65, "percent_of_heat": 0.9}, {"branch": 3, "at": "q = (0, 1/13, −1/9)", "equivalent_wavevectors": 2, "frequency_cm-1": 21, "speed_km_per_s": 3.7, "lifetime_ps": 53, "percent_of_heat": 0.9}, {"branch": 3, "at": "q = (1/17, 0, 0)", "equivalent_wavevectors": 2, "frequency_cm-1": 21, "speed_km_per_s": 3.9, "lifetime_ps": 44, "percent_of_heat": 0.9}, {"branch": 2, "at": "q = (1/17, 0, 0)", "equivalent_wavevectors": 2, "frequency_cm-1": 10, "speed_km_per_s": 2.4, "lifetime_ps": 100, "percent_of_heat": 0.8}, {"branch": 1, "at": "q = (1/17, −1/13, 0)", "equivalent_wavevectors": 2, "frequency_cm-1": 8, "speed_km_per_s": 2.4, "lifetime_ps": 100, "percent_of_heat": 0.8}, {"branch": 3, "at": "q = (1/17, 0, −1/9)", "equivalent_wavevectors": 2, "frequency_cm-1": 22, "speed_km_per_s": 3.6, "lifetime_ps": 46, "percent_of_heat": 0.8}, {"branch": 3, "at": "q = (1/17, −1/13, 0)", "equivalent_wavevectors": 2, "frequency_cm-1": 22, "speed_km_per_s": 3.6, "lifetime_ps": 45, "percent_of_heat": 0.8}], "heat_capacity_weighted_anharmonic_linewidth_percent_of_frequency": 1.5, "cubic_forces_at_classical_thermal_displacements_percent_of_harmonic": 19, "four_phonon_percent_of_heat_carrying_phonons_scattering": 15, "tunnelling_percent_of_conductivity": 1}, "ground_state": {"method": "r²SCAN+rVV10", "program": "dft", "energy_above_hull_meV_per_atom": 89, "magnetic_order": "none"}, "notes_on_the_results": {"notes": ["The direction of the lowest principal value lies 2° from the normal to a and c.", "The conductivity would be 24% higher without four-phonon scattering, and 8% lower in the relaxation-time approximation.", "Our own correction for the longest sound waves, which phono3py's mesh samples poorly, gives 7% of the conductivity.", "By the fitted force constants, the lowest optical mode at Γ is 40 cm⁻¹, moving the atoms mostly along a, with 81% of its kinetic energy on Se (65% on Se1 and 16% on Se2) and 19% on Ga; and the lowest mode of the waves that double the cell, at q = (0, 1/2, 0), is 20 cm⁻¹, with 58% of its kinetic energy on Se (44% on Se2 and 14% on Se1) and 42% on Ga. Under 40 cm⁻¹ the fit can be off by tens of cm⁻¹, and can hide a weak instability.", "A separate calculation of its harmonic spectrum, by frozen waves, found no imaginary mode at its own wavevectors.", "The remaining notes are on the crystal's structure and ground state.", "At its size, the gap in r²SCAN+rVV10 is typically 20 to 40% too narrow, by our tests, and can be under half the real one."]}, "run_times": {"this_property": ["Drawing of randomly displaced supercells: 2 s on 4 vCPUs (AMD EPYC).", "r²SCAN+rVV10 single point, 116 runs: from 6 s (30 atoms, 2×2×2 k-mesh) to 24 s (24 atoms, 20 k-points) on 16 vCPUs, summing to 23 min.", "r²SCAN+rVV10 single point, 132 runs: from 10 s (18 atoms, 12 k-points) to 33 s (24 atoms, 12 k-points) on 4 vCPUs (AMD EPYC), summing to 47 min.", "r²SCAN DFPT permittivity and Born charges with their ground state (6 atoms, 240 k-points, further k-points of its own for the field's response): 7.4 min on 4 vCPUs (Intel Xeon Platinum 8375C).", "phono3py and FourPhonon, phonon Boltzmann transport with three-phonon scattering and randomly sampled four-phonon processes, after a fit of force constants to given forces (6 atoms, 1,989 three-phonon q-points): 9.0 min on 16 vCPUs (Intel Xeon).", "Together these used 12 vCPU-hours."]}}